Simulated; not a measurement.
{"formula": "KCdAu3(CN)6", "space_group": "P312", "property": "relaxed structure and formation energy", "method": {"name": "r²SCAN", "program": "dft", "known_error": "On compounds other than oxides and halides in our tests, it missed measured formation enthalpies by 0.06 eV per atom and volumes by 1.6% on average. Its competing phases and elements may have used any of our builds. Put on one zero, their energies agreed within 0.13 meV per atom in nine of ten, but about one magnetic run in fifty ended in another state."}, "notes": ["A learned potential took the relaxation's first steps, and DFT finished it. No distortion of lower symmetry was looked for, except any that an order of spins or orbitals brings, so the crystal may be unstable against one.", "The values with spin–orbit coupling rest on a further run, with no atom moved. All the others leave it out.", "The hull is built from a list of measured and predicted phases of these elements, in the same method. Most of those were relaxed by a learned potential and then loosely by DFT, which in a few left the potential's cell as it was.", "In our tests the cohesive energies of 22 transition metals missed by 0.4 eV per atom on average, and a compound carries its elements' errors in proportion.", "Our list of phases has no other structure of this formula, so none was compared.", "The gap in r²SCAN is typically 20 to 30% too narrow, by our tests.", "With spin–orbit coupling a gap in r²SCAN is usually too narrow, so it needn't be nearer the real one than the gap without."], "structure": {"cell": {"a": 6.833, "c": 8.27}, "sites": [["K", "1a", 0, 0, 0], ["Cd", "1c", "1/3", "2/3", 0], ["Au", "3k", 0.8296, 0.1704, 0.5], ["C", "6l", 0.3366, 0.0257, 0.2921], ["N", "6l", 0.0633, 0.392, 0.1707]], "relaxed_in": "r²SCAN", "before_relaxation": {"source": "a measured one from the Crystallography Open Database", "space_group": "P312", "cell": {"a": 6.858, "c": 8.225}, "sites": [["K", "1a", 0, 0, 0], ["Cd", "1c", "1/3", "2/3", 0], ["Au", "3k", 0.8298, 0.1702, 0.5], ["C", "6l", 0.3383, 0.0245, 0.2896], ["N", "6l", 0.0638, 0.3957, 0.1708]]}}, "values": {"formation_energy_eV_per_atom": 0.119, "energy_above_hull_meV_per_atom": 248, "cohesive_energy_eV_per_atom": 4.98, "band_gap_eV": 2.39, "gap_is_direct": true, "least_direct_gap_eV": 2.39, "density_g_per_cm3": 4.46, "volume_Å3_per_atom": 19.67, "magnetic_order": "none", "formation_energy_with_spin_orbit_eV_per_atom": 0.122, "band_gap_with_spin_orbit_eV": 2.1, "least_direct_gap_with_spin_orbit_eV": 2.1, "dimensions_of_bonding": 3, "is_polar": false, "nearest_neighbours_Å": {"C–N": 1.16, "Au–C": 1.98, "Cd–N": 2.34, "K–N": 2.86}, "neighbours": {"K": "6 N at 2.86 Å [KN₆ octahedron, angles 72 to 98°]", "Cd": "6 N at 2.34 Å [CdN₆ octahedron, angles 87 to 94°]", "Au": "2 C at 1.98 Å (179° apart)", "C": "1 N at 1.16 Å and 1 Au at 1.98 Å (N–C–Au 178°)", "N": "1 C at 1.16 Å, 1 Cd at 2.34 Å (C–N–Cd 157°) and 1 K at 2.86 Å"}, "shortest_distances_of_other_pairs_Å": {"Au–Au": 3.34, "K–Cd": 3.95}, "lowest_mixture_of_other_formulas": [{"formula": "KC2N3", "space_group": "P2_1/c", "share_of_atoms": 0.353, "formation_energy_eV_per_atom": -0.256, "structure_is_from": "the Materials Project"}, {"formula": "Au3Cd", "space_group": "Pm-3m", "share_of_atoms": 0.235, "formation_energy_eV_per_atom": -0.153, "structure_is_from": "the Materials Project"}, {"formula": "C", "share_of_atoms": 0.235}, {"formula": "N2", "space_group": "Pa-3", "share_of_atoms": 0.176, "formation_energy_eV_per_atom": -0.016, "structure_is_from": "the Materials Project"}], "energy_above_that_mixture_meV_per_atom": 248}, "measured": ["Measured at 295 K: a = 6.858 Å and c = 8.225 Å (Korčok et al., Journal of the American Chemical Society, 2009; COD 4104124). The relaxed volume is 0.2% smaller. In the measured cell, the relaxed fractional coordinates put every atom within 0.03 Å of its measured place.", "Measured: volume 19.37 Å³/atom (100 K, diffraction)."], "notes_on_the_results": {"notes": ["The formation energy is relative to bcc K, hcp Cd, fcc Au, graphite and N₂ molecules.", "No moments survive from a start with parallel spins.", "The band gap is direct, at Γ."]}, "run_times": {"relaxation_and_ground_state": ["r²SCAN single point, 3 runs (17 atoms): from 11 s (3×3×3 k-mesh) to 28 s (150 k-points) on 4 vCPUs (AMD EPYC), summing to 64 s.", "r²SCAN relaxation (17 atoms, 48 k-points, 6 steps): 13 s on 16 vCPUs (AMD EPYC).", "r²SCAN single point with band energies (17 atoms, 48 k-points, bands at 38 k-points): 9 s on 16 vCPUs (AMD EPYC).", "r²SCAN single point with band energies (17 atoms, 48 k-points, bands at 3 k-points): 13 s on 4 vCPUs (AMD EPYC).", "r²SCAN+SOC single point with band energies, 2 runs (17 atoms, 3×3×3 k-mesh): 13 s (bands at 7 k-points) and 16 s (with a search for the band edges over many further k-points) on 16 vCPUs (AMD EPYC).", "Together these used 19 vCPU-minutes."]}}